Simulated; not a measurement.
{"formula": "Na2InCrS4", "space_group": "P2/m", "property": "electric field gradients and quadrupole couplings", "method": {"name": "r²SCAN", "program": "dft", "known_error": "In our tests on 74 crystals, none a known magnet or with a U, 83 quadrupole couplings lay typically 10% from the measured ones, but small ones can be far off, and in four salts with nearly degenerate d orbitals Fe's Mössbauer splittings were mostly 1.6 to 3 times too large."}, "notes": ["The gradients are for atoms at rest. Vzz is the tensor's principal value of largest size. A coupling is the size of eQVzz/h, for the isotope's tabulated quadrupole moment Q (Stone, IAEA, INDC(NDS)-0833, 2021). A site's number counts its element's sites in the structure's order.", "Spin–orbit coupling is left out, which can move the gradients at and beside In. In our tests it moved some heavy elements' by next to nothing, and Bi's in Bi₂Se₃ by over half.", "The gradients are those of the magnetic state, whose order, uneven filling of the orbitals or slight distortion can give a site a gradient or an asymmetry that the structure's symmetry forbids. Where it makes a site's atoms differ, the largest is given. An NQR line leaves out the hyperfine field of that order, which would split it.", "The remaining notes are on the crystal's structure and ground state.", "r²SCAN can choose the wrong magnetic order, or give one to a crystal that really has none."], "caution": "Some of these results are doubtful; see the notes after them.", "values": {"sites": {"Na1": {"Vzz_1e21_V_per_m2": -0.26, "asymmetry": 0.51, "isotope": "23Na", "quadrupole_coupling_size_MHz": 0.653, "highest_NQR_line_MHz": 0.341}, "Na2": {"Vzz_1e21_V_per_m2": -0.43, "asymmetry": 0.45, "isotope": "23Na", "quadrupole_coupling_size_MHz": 1.09, "highest_NQR_line_MHz": 0.565}, "In": {"Vzz_1e21_V_per_m2": 2.09, "asymmetry": 0.5, "Vzz_axis": "along c", "isotope": "115In", "quadrupole_coupling_size_MHz": 38.9, "highest_NQR_line_MHz": 6.36}, "Cr": {"Vzz_1e21_V_per_m2": 0.69, "asymmetry": 0.47, "isotope": "53Cr", "quadrupole_coupling_size_MHz": 2.5, "highest_NQR_line_MHz": 1.3}, "S1": {"Vzz_1e21_V_per_m2": 2.1, "asymmetry": 0.9, "isotope": "33S", "quadrupole_coupling_size_MHz": 3.52, "highest_NQR_line_MHz": 1.98}, "S2": {"Vzz_1e21_V_per_m2": -2.85, "asymmetry": 0.19, "isotope": "33S", "quadrupole_coupling_size_MHz": 4.78, "highest_NQR_line_MHz": 2.4}}}, "structure": {"cell": {"a": 6.437, "b": 3.703, "c": 6.885, "beta": 108.18}, "sites": [["Na", "1a", 0, 0, 0], ["Na", "1e", 0.5, 0.5, 0], ["In", "1f", 0, 0.5, 0.5], ["Cr", "1g", 0.5, 0, 0.5], ["S", "2m", 0.255, 0, 0.7146], ["S", "2n", 0.2811, 0.5, 0.2946]], "relaxed_in": "r²SCAN", "starting_structure": "a calculated one from the Alexandria database"}, "ground_state": {"method": "r²SCAN", "program": "dft", "energy_above_hull_meV_per_atom": 26, "magnetic_order": "antiferromagnetic"}, "notes_on_the_results": {"notes": ["By Löwdin's projections, In's p orbital along the axis of Vzz holds 0.54 electrons, and the two across it 0.53 each on average. These counts move charge from anions to cations, so they compare only between sites with like neighbours, and to about 0.03 electron. In our tests an imbalance of under 0.2 electron followed the gradient poorly.", "Where the asymmetry is near 1, Vzz's sign and axis say little.", "The remaining notes are on the crystal's structure and ground state.", "Without a U, the gap in r²SCAN of a compound with moments on an open d shell can be several times too narrow."]}, "run_times": {"this_property": ["r²SCAN single point with electric field gradients (16 atoms, 120 k-points, spin-polarised): 11 s on 16 vCPUs (AMD EPYC).", "r²SCAN single point (16 atoms, 120 k-points, spin-polarised): 12 s on 16 vCPUs (AMD EPYC).", "Together these used 6.1 vCPU-minutes."]}}